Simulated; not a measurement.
{"material": "amorphous SiO₂/largely crystalline HfO₂ with an oxide layer of 75% Lu and 25% Pm", "family": "dipole layers between amorphous silica and largely crystalline hafnia", "design": {"dopant": "Pm", "codopant": "Lu", "share": 75}, "added_cations_1e14_per_cm2": {"Lu": 5.44, "Pm": 1.81}, "method": "Learned potentials made this structure. NEP89 quenched the two films, and PET-MAD relaxed them, and then, with every mass set to 25 u, melted the middle of the stack at 5000 K, held it at 3200 K for 4.5 ps, cooled it to 1400 K in 9 ps and then to 100 K, and relaxed it. r²SCAN in our DFT code at 500 eV (PAW, Γ point, dipole correction) then relaxed it for up to 12 steps, towards 0.12 eV/Å. Atoms tagged 0 stayed where the potentials put them, and those tagged 2 moved as one body. The undoped stacks' and crystalline oxides' values were calculated beforehand in our DFT code, with the same PAW files. A threshold shift is the vacuum step of a blank, which is the same stack with a layer of HfO₂, less this stack's. The learned potential is poor for open 4f shells, so it melted La in place of Pm, and only the DFT relaxation tells the two apart. There Pm is trivalent, with its 4f electrons held in the core, so their levels are left out of the gap.", "check_against_measurements": "This method missed its check: for six elements, differences between mean shifts were 0.32 V off, where 0.25 was allowed and predicting no change gives 0.44. That supports a large change's direction, and not its size. The other quantities are unchecked. No measured shift was compared for Lu. No measured shift was compared for Pm.", "limits": "There is no silicon channel, gate metal or fixed charge, and the layer was put at the interface by hand. The potentials have no explicit long-range electrostatics. PET-MAD's energies favour large dipoles more than r²SCAN's do, so it probably exaggerates differences between layers. The slab's free faces can set its gap. The melt's height is fixed by an assumed volume for each oxide, which the added thickness mostly repeats.", "note": "This is one small glass. Its step scatters from glass to glass by 0.6 to 1.2 V, depending on the layer, so only the mean of many is a prediction. A state's shares are as our DFT code divides it among the atoms, and another division would give other shares.", "caution": "Some of these results are doubtful; see the notes after them.", "zero_of_the_shifts": "The blank only adds HfO₂ to HfO₂, which should shift nothing, yet its vacuum step lies 0.26 ± 0.05 V from that of the stack with no layer, for an unknown cause. So the zero of these shifts is unsure by about that much, and those from the blank were mostly more negative than the measured ones.", "threshold_shift_of_all_cells_V": {"mean": -0.288, "standard_error": 0.068, "cells": 128, "mean_from_the_stack_with_no_layer": -0.024}, "r2SCAN": {"vacuum_step_hafnia_less_silica_eV": -0.907, "slab_gap_eV": 3.781, "highest_filled_state_shares": {"Si": 0.0, "O": 0.9, "Hf": 0.02, "Lu": 0.06, "Pm": 0.02}, "lowest_empty_state_shares": {"Si": 0.0, "O": 0.39, "Hf": 0.61, "Lu": 0.0, "Pm": 0.0}, "threshold_shift_V": -0.871, "largest_force_left_eV_per_angstrom": 1.229, "dopants": {"Lu": {"effective_coordination_number": 5.13, "oxygen_bond_angstrom": 2.214, "share_of_its_oxygens_on_Si": 0.31, "share_of_its_oxygens_on_Hf": 0.58}, "Pm": {"effective_coordination_number": 4.89, "oxygen_bond_angstrom": 2.321, "share_of_its_oxygens_on_Si": 0.27, "share_of_its_oxygens_on_Hf": 0.55}}, "Si_O_Si_bridges": 45, "oxygens_on_one_Si": 6, "O_O_bonds": 0}, "structure_from_the_learned_potentials": {"cell_angstrom": [10.5, 10.5, 29.0], "elements": "Si O O Si O O O O O O O O O O Si O O O O Si O Si O Si O O O Si O O Si O Si Si O O O O O Si O O Si Si Si Si Si O O O O O O Si Si O O O Si Si Si Si O O O O O O Si Si O O O O O Hf O O Hf Hf O O O Hf Hf O Hf O Hf O O Hf O O O O O O O O O O Hf Hf O Hf O Hf Hf Hf O O Hf O O O O O O O O Hf O O O O O O Hf O O Hf O Hf Hf O Hf O Hf Hf Hf O O O O O Lu Lu O O O Lu O O O Pm O Lu O Lu O Lu Pm O", "tags": "01100000110010110111111101010010011001101110101111100110110000110000011012222112121222122211122222122121112111112111221112112121122211112221212211111111111111111111", "positions_angstrom": [[5.218, 5.362, 8.0], [1.154, 6.18, 11.77], [8.034, 3.837, 9.214], [4.324, 3.213, 6.111], [1.137, 1.319, 5.927], [6.629, 0.207, 6.13], [0.399, 10.289, 8.081], [4.559, 6.758, 7.441], [2.601, 4.021, 10.226], [4.141, 2.529, 11.926], [2.836, 3.386, 5.47], [2.194, 7.564, 6.657], [0.756, 8.06, 9.951], [7.838, 1.337, 8.247], [1.531, 3.082, 9.369], [9.587, 5.918, 10.066], [4.456, 1.588, 6.24], [8.998, 9.25, 9.706], [6.16, 7.022, 11.782], [8.266, 2.414, 12.618], [5.33, 5.59, 9.594], [4.467, 9.758, 9.425], [3.697, 10.418, 10.693], [5.704, 2.809, 11.566], [0.028, 6.51, 5.509], [10.14, 10.235, 11.814], [10.154, 7.907, 7.662], [0.021, 6.934, 10.901], [5.563, 3.87, 5.235], [4.366, 4.037, 7.534], [2.594, 2.926, 11.484], [4.326, 9.26, 6.289], [7.028, 4.199, 5.937], [9.403, 4.682, 9.055], [9.496, 7.726, 11.877], [3.38, 8.829, 8.653], [7.637, 2.713, 6.145], [5.651, 8.881, 10.108], [6.596, 2.123, 12.748], [1.472, 2.885, 6.206], [3.794, 5.908, 11.829], [7.516, 9.362, 11.931], [6.1, 8.647, 11.645], [0.607, 7.782, 6.339], [2.54, 6.761, 12.442], [0.201, 0.11, 6.46], [9.032, 9.216, 11.35], [5.902, 4.405, 11.793], [8.471, 3.939, 13.083], [9.143, 1.57, 13.684], [5.012, 9.336, 12.677], [1.792, 2.91, 7.797], [9.182, 0.542, 6.148], [5.278, 5.78, 11.198], [7.696, 2.29, 9.59], [9.522, 5.233, 7.558], [6.124, 2.296, 10.095], [1.718, 1.889, 10.53], [10.381, 8.952, 8.894], [7.81, 1.194, 6.645], [5.103, 0.162, 6.682], [3.623, 8.076, 7.228], [0.03, 3.612, 9.463], [8.504, 2.006, 11.006], [5.194, 0.178, 8.289], [0.514, 9.245, 5.625], [6.644, 5.122, 7.232], [0.252, 3.848, 5.733], [9.777, 5.136, 5.971], [3.455, 9.733, 12.174], [1.989, 3.289, 12.934], [8.309, 4.967, 5.249], [0.11, 9.796, 20.148], [5.471, 8.433, 21.94], [5.472, 5.714, 21.756], [1.974, 6.968, 23.337], [1.973, 5.715, 21.756], [5.476, 4.616, 17.953], [9.127, 5.826, 19.663], [5.469, 1.713, 23.329], [5.281, 5.121, 14.75], [3.719, 0.42, 23.694], [5.313, 9.891, 18.053], [7.22, 9.551, 22.226], [0.221, 4.306, 22.243], [1.968, 3.188, 21.947], [3.841, 8.343, 18.41], [7.217, 2.86, 23.763], [8.968, 1.713, 23.332], [8.97, 3.191, 21.95], [3.465, 1.649, 19.112], [2.003, 0.411, 19.659], [7.502, 3.22, 16.064], [7.22, 8.115, 23.759], [1.964, 0.465, 21.742], [8.975, 5.719, 21.762], [8.967, 0.466, 21.743], [1.973, 8.435, 21.939], [0.491, 6.906, 19.584], [0.218, 2.86, 23.765], [5.469, 0.462, 21.742], [4.106, 8.408, 16.298], [3.72, 4.303, 22.236], [0.049, 8.496, 18.466], [0.186, 4.457, 20.092], [5.314, 5.791, 19.632], [3.722, 8.117, 23.758], [2.134, 5.636, 19.511], [7.15, 3.349, 18.206], [0.06, 3.278, 18.119], [5.799, 7.447, 18.584], [3.77, 4.458, 20.093], [5.472, 6.967, 23.338], [5.677, 2.001, 17.908], [8.996, 4.629, 18.056], [7.2, 1.986, 19.886], [7.217, 0.418, 23.698], [3.724, 5.672, 23.71], [3.786, 9.798, 20.122], [8.607, 7.586, 18.898], [0.148, 7.536, 16.731], [3.722, 9.551, 22.222], [7.217, 4.846, 20.0], [8.797, 2.016, 17.999], [7.222, 5.672, 23.716], [1.883, 4.072, 18.159], [8.972, 8.438, 21.948], [7.223, 9.905, 19.901], [8.894, 0.709, 19.601], [5.471, 3.187, 21.944], [0.229, 5.672, 23.719], [1.967, 1.713, 23.33], [0.076, 2.828, 16.127], [5.444, 0.786, 19.537], [7.21, 8.86, 17.892], [7.148, 10.405, 16.241], [0.222, 9.553, 22.224], [0.216, 0.418, 23.699], [8.974, 6.97, 23.344], [9.344, 7.881, 15.379], [7.22, 4.305, 22.241], [2.71, 4.405, 15.614], [3.718, 2.861, 23.759], [0.226, 8.116, 23.758], [3.66, 7.036, 20.018], [2.652, 0.126, 13.214], [8.704, 1.316, 15.942], [3.819, 3.188, 17.573], [9.11, 9.928, 17.957], [2.724, 8.295, 11.984], [1.952, 9.404, 18.276], [0.482, 0.381, 13.494], [2.386, 6.534, 14.015], [0.413, 1.668, 19.305], [2.951, 6.505, 17.762], [0.585, 4.529, 14.582], [7.617, 7.754, 16.248], [3.709, 6.373, 15.74], [4.054, 2.051, 15.687], [7.417, 4.833, 14.741], [9.273, 6.033, 14.641], [3.958, 3.506, 14.258], [5.008, 10.461, 15.678], [9.989, 9.731, 14.869]]}, "structure_after_r2SCAN": {"cell_angstrom": [10.5, 10.5, 29.0], "elements": "Si O O Si O O O O O O O O O O Si O O O O Si O Si O Si O O O Si O O Si O Si Si O O O O O Si O O Si Si Si Si Si O O O O O O Si Si O O O Si Si Si Si O O O O O O Si Si O O O O O Hf O O Hf Hf O O O Hf Hf O Hf O Hf O O Hf O O O O O O O O O O Hf Hf O Hf O Hf Hf Hf O O Hf O O O O O O O O Hf O O O O O O Hf O O Hf O Hf Hf O Hf O Hf Hf Hf O O O O O Lu Lu O O O Lu O O O Pm O Lu O Lu O Lu Pm O", "tags": "01100000110010110111111101010010011001101110101111100110110000110000011012222112121222122211122222122121112111112111221112112121122211112221212211111111111111111111", "positions_angstrom": [[5.218, 5.362, 8.0], [1.216, 6.158, 11.686], [7.972, 3.895, 9.215], [4.324, 3.213, 6.111], [1.137, 1.319, 5.927], [6.629, 0.207, 6.13], [0.399, 10.289, 8.081], [4.559, 6.758, 7.441], [2.424, 3.963, 10.318], [4.009, 2.509, 11.89], [2.836, 3.386, 5.47], [2.194, 7.564, 6.657], [0.779, 8.057, 9.92], [7.838, 1.337, 8.247], [1.456, 3.021, 9.355], [9.603, 5.928, 10.072], [4.456, 1.588, 6.24], [9.038, 9.256, 9.756], [6.347, 6.977, 11.694], [8.12, 2.346, 12.451], [5.505, 5.581, 9.541], [4.502, 9.727, 9.413], [3.76, 10.393, 10.691], [5.519, 2.778, 11.319], [0.028, 6.51, 5.509], [10.307, 10.336, 11.792], [10.154, 7.907, 7.662], [0.07, 6.938, 10.893], [5.563, 3.87, 5.235], [4.366, 4.037, 7.534], [2.423, 2.773, 11.495], [4.326, 9.26, 6.289], [7.028, 4.199, 5.937], [9.377, 4.686, 9.064], [9.631, 7.794, 11.948], [3.38, 8.829, 8.653], [7.637, 2.713, 6.145], [5.722, 8.866, 10.059], [6.403, 2.052, 12.511], [1.472, 2.885, 6.206], [3.871, 6.125, 11.49], [7.602, 9.361, 11.939], [6.225, 8.601, 11.575], [0.607, 7.782, 6.339], [2.614, 6.718, 12.314], [0.201, 0.11, 6.46], [9.167, 9.335, 11.403], [5.72, 4.337, 11.715], [8.294, 3.866, 12.834], [8.907, 1.369, 13.425], [5.065, 9.21, 12.603], [1.792, 2.91, 7.797], [9.182, 0.542, 6.148], [5.375, 5.8, 11.123], [7.616, 2.339, 9.502], [9.522, 5.233, 7.558], [5.993, 2.365, 9.858], [1.718, 1.745, 10.369], [10.381, 8.952, 8.894], [7.81, 1.194, 6.645], [5.103, 0.162, 6.682], [3.623, 8.076, 7.228], [-0.062, 3.524, 9.41], [8.358, 1.903, 10.87], [5.194, 0.178, 8.289], [0.514, 9.245, 5.625], [6.644, 5.122, 7.232], [0.252, 3.848, 5.733], [9.777, 5.136, 5.971], [3.482, 9.659, 12.134], [1.56, 2.873, 12.839], [8.309, 4.967, 5.249], [0.076, 9.473, 19.494], [5.454, 8.084, 21.266], [5.456, 5.365, 21.081], [1.958, 6.619, 22.663], [1.957, 5.366, 21.081], [5.469, 4.387, 17.288], [9.12, 5.518, 18.961], [5.452, 1.364, 22.654], [5.934, 5.22, 14.391], [3.702, 0.071, 23.019], [5.307, 9.608, 17.439], [7.203, 9.202, 21.551], [0.205, 3.956, 21.569], [1.952, 2.839, 21.272], [3.787, 8.129, 17.801], [7.201, 2.511, 23.089], [8.951, 1.364, 22.657], [8.954, 2.842, 21.276], [3.377, 1.34, 18.542], [1.956, 0.107, 19.034], [7.304, 2.877, 15.552], [7.203, 7.766, 23.085], [1.948, 0.115, 21.068], [8.958, 5.37, 21.087], [8.951, 0.117, 21.068], [1.956, 8.086, 21.265], [0.46, 6.605, 18.907], [0.202, 2.51, 23.09], [5.452, 0.113, 21.067], [4.016, 8.243, 15.729], [3.704, 3.954, 21.561], [0.012, 8.229, 17.811], [0.154, 4.106, 19.384], [5.279, 5.524, 18.945], [3.706, 7.767, 23.084], [2.104, 5.389, 18.816], [7.097, 3.045, 17.631], [-0.0, 2.931, 17.456], [5.747, 7.093, 17.742], [3.712, 4.139, 19.333], [5.455, 6.618, 22.664], [5.608, 1.78, 17.502], [9.013, 4.406, 17.265], [7.216, 1.612, 19.355], [7.201, 0.069, 23.024], [3.708, 5.322, 23.036], [3.771, 9.49, 19.483], [8.598, 7.269, 18.19], [0.368, 7.42, 16.064], [3.705, 9.202, 21.547], [7.212, 4.538, 19.311], [8.747, 1.754, 17.433], [7.205, 5.322, 23.041], [1.698, 3.983, 17.219], [8.955, 8.088, 21.273], [7.202, 9.532, 19.228], [8.842, 0.382, 18.986], [5.455, 2.838, 21.27], [0.212, 5.323, 23.044], [1.951, 1.364, 22.656], [0.195, 2.343, 15.519], [5.426, 0.433, 18.953], [7.204, 8.5, 17.121], [7.052, 9.912, 15.558], [0.206, 9.204, 21.549], [0.2, 0.069, 23.024], [8.957, 6.621, 22.67], [9.663, 7.668, 14.606], [7.204, 3.956, 21.566], [3.452, 4.16, 15.148], [3.702, 2.512, 23.085], [0.209, 7.767, 23.083], [3.67, 6.762, 19.412], [2.822, 0.088, 13.225], [8.65, 0.782, 15.476], [3.804, 2.952, 17.111], [9.053, 9.663, 17.298], [2.648, 8.299, 12.005], [1.93, 9.138, 17.656], [0.651, 0.699, 13.506], [2.659, 6.269, 13.827], [0.388, 1.36, 18.68], [3.01, 6.229, 17.17], [1.253, 4.35, 14.645], [7.951, 7.343, 15.506], [4.242, 6.155, 15.375], [4.276, 1.726, 15.353], [8.01, 4.858, 14.713], [9.971, 5.716, 14.207], [5.066, 3.289, 14.122], [4.884, 10.155, 15.06], [10.08, 9.71, 14.583]]}, "notes_on_the_results": {"known_limit": "Where our DFT code holds a lanthanide's 4f shell in the core, it uses pslibrary's PAW files with an added f projector. That projector was set by agreement with VASP, so a repeat in VASP isn't wholly independent. "}, "run_times": ["melt and quench of 2 cells with the learned potential PET-MAD, 64 runs (164 atoms): 2,552 to 5,030 s each on 4 vCPUs (AMD EPYC, Intel Xeon).", "r²SCAN relaxation in our DFT code, 128 runs (164 atoms): 147 to 1,136 s each on 16 vCPUs (AMD EPYC, Intel Xeon).", "HSE06 single point in our DFT code, 4 runs (164 atoms): 464 to 1,301 s each on 16 vCPUs (AMD EPYC, Intel Xeon)."]}